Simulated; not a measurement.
{"formula": "PbSO3", "space_group": "Pnma", "property": "orbital make-up of the electronic states", "method": {"name": "r²SCAN, with Löwdin's projections of the states", "program": "our DFT code", "known_error": "In our tests on 61 crystals, our DFT code and VASP agreed within 0.05 eV on a centre and 1 point on a share nine times in ten, but another choice of orbitals often changes a share by 10 to 60% of itself, and typically moves a centre by 0.1 eV, or by 0.3 for an early metal's d and 0.7 for a metal's p."}, "notes": ["Our DFT code projects the states on free atoms' orbitals, made orthogonal by Löwdin's method, and our own script averages over energy, so counts and shares are approximate.", "A shell's centre is the mean energy of the middle 80% of its filled states, over all its element's atoms, and its marks are the means around their 10% and 90% points. Its count includes its share of the bonds, so a formally empty shell has one too.", "What a shell has below the lowest energy that is counted, as in the 2s bands of N, O and F, is left out, so its count can be short.", "Energies are from the valence-band top, and states are counted down to −12 eV, or −17 for Pb 6s. A shell may have gaps between its marks, so its centre is a mean and needn't be a level. Weight in a distant band can pull a mark far out, and the centre too.", "The shares of the highest filled and the lowest empty state are means over any states that are degenerate with them. Those within 0.3 eV can differ, since a flatter band nearby can outweigh that state.", "The rest of the states lies in shells that aren't named, such as most elements' outer s, or in no orbital, as between the atoms.", "These states are calculated without spin–orbit coupling, which would split Pb 6p.", "The remaining notes are on the crystal's structure and ground state.", "The gap in r²SCAN is typically 20 to 30% too narrow, by our tests.", "With spin–orbit coupling a gap in r²SCAN is usually too narrow, so it needn't be nearer the real one than the gap without."], "values": {"filled_shells": {"Pb 6s": {"electrons_per_atom": 1.9, "centre_eV": -5.67, "lower_mark_eV": -8.2, "upper_mark_eV": -1.3}, "Pb 6p": {"electrons_per_atom": 0.9, "centre_eV": -3.82, "lower_mark_eV": -8.1, "upper_mark_eV": -0.9}, "S 3p": {"electrons_per_atom": 2.1, "centre_eV": -5.44, "lower_mark_eV": -7.7, "upper_mark_eV": -0.6}, "O 2p": {"electrons_per_atom": 4.8, "centre_eV": -3.55, "lower_mark_eV": -7.5, "upper_mark_eV": -1.0}}, "shares_within_0.3_eV_of_the_valence_band_top_percent": {"O 2p": 58, "S 3p": 14, "Pb 6s": 9, "Pb 6p": 4, "the rest": 14}, "shares_within_0.3_eV_of_the_conduction_band_bottom_percent": {"Pb 6p": 67, "S 3p": 8, "O 2p": 8, "the rest": 16}, "shares_of_the_highest_filled_state_percent": {"O 2p": 58, "S 3p": 14, "Pb 6s": 8, "Pb 6p": 4, "the rest": 16}, "shares_of_the_lowest_empty_state_percent": {"Pb 6p": 68, "S 3p": 8, "O 2p": 2, "Pb 6s": 1, "the rest": 22}}, "structure": {"cell": {"a": 7.925, "b": 5.499, "c": 6.81}, "sites": [["Pb", "4c", 0.1863, 0.25, 0.1377], ["S", "4c", 0.0342, 0.25, 0.6484], ["O", "4c", 0.1889, 0.25, 0.5155], ["O", "8d", 0.0611, 0.0296, 0.7845]], "relaxed_in": "r²SCAN", "starting_structure": "a calculated one from the Materials Project"}, "ground_state": {"method": "r²SCAN", "program": "our DFT code", "energy_above_hull_meV_per_atom": 98, "magnetic_order": "none"}, "run_times": {"this_property": ["Our DFT code, r²SCAN single point with density of states (20 atoms, 80 k-points, 560-point k-mesh for the density of states): 30 s on 16 vCPUs (AMD EPYC)."]}}